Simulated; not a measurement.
{"formula": "KAg3VSe4", "space_group": "P-43m", "property": "Bader charges", "method": {"name": "r²SCAN+rVV10, with Bader's analysis of the density", "program": "our DFT code", "known_error": "In our tests on over 100 crystals, our DFT code's and VASP's mean charges of an element differed by 0.01 e in the median, and by about 0.3 e at most, in perchlorates, where our DFT code's match a calculation with all the electrons."}, "notes": ["A Bader charge is not an oxidation state: in a salt it's usually smaller, and in an alloy it also counts how the atoms share the space.", "Our own script averages the atoms' charges, and gives any maximum of the density on a bond between two like atoms of a non-metal or metalloid to those atoms.", "Electrons between the atoms, as in an electride, count as an atom's unless the density has a maximum there.", "The remaining notes are on the crystal's structure and ground state.", "r²SCAN+rVV10 can give a metal moments that are too large, or that the real one lacks, and can choose the wrong order."], "caution": "The crystal's structure or ground state is in some doubt; see the notes after the results.", "values": {"mean_charges_e": {"K": 0.84, "Ag": 0.29, "V": 1.4, "Se": -0.78}, "mean_basin_volumes_Å3": {"K": 23.8, "Ag": 25.2, "V": 11.1, "Se": 35.5}}, "structure": {"cell": {"a": 6.332}, "sites": [["K", "1a", 0, 0, 0], ["Ag", "3c", 0, 0.5, 0.5], ["V", "1b", 0.5, 0.5, 0.5], ["Se", "4e", 0.2828, 0.2828, 0.2828]], "relaxed_in": "r²SCAN+rVV10", "starting_structure": "a calculated one from the Open Quantum Materials Database"}, "ground_state": {"method": "r²SCAN+rVV10", "program": "our DFT code", "energy_above_hull_meV_per_atom": 90, "magnetic_order": "antiferromagnetic", "kind_of_order_is_decided_in_this_method": false}, "notes_on_the_results": {"notes": ["The remaining notes are on the crystal's structure and ground state.", "The magnetic order is undecided, since the lowest states are too close to rank with confidence.", "The V ions lie on a symmetry axis and, by a rough count from the net moment, may have their d level partly filled. Uniform strains that split it led to no clearly lower state, but no run started from a Jahn–Teller distortion that alternates from ion to ion. So r²SCAN+rVV10 could have missed a gap that needs such a distortion, or an order of the orbitals or charges.", "In its magnetic order, a distortion strains the crystal by up to 2.1%, which is averaged out in the structure that is given.", "The ground state's bands, in r²SCAN+rVV10, touch or overlap only slightly, and that functional can close a real gap."]}, "run_times": {"this_property": ["Our DFT code, r²SCAN+rVV10 single point with Bader charges (18 atoms, 256 k-points, spin-polarised): 2.5 min on 16 vCPUs (Intel Xeon)."]}}